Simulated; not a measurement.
{"formula": "Sr2ScAlO5", "space_group": "Ima2", "property": "refractive index and optical absorption", "method": {"name": "r²SCAN by independent particles, moved to HSE06's gap, without excitons, local fields, phonons or spin–orbit coupling", "program": "dft", "known_error": "In our tests on 54 crystals with direct gaps over 1.2 eV, it missed the refractive index measured below the gap by 3% on average, while Abbe numbers were about a quarter too high, and absorption near the edge was often only half the measured."}, "notes": ["The remaining notes are on the crystal's structure and ground state.", "The gap in r²SCAN is typically 20 to 30% too narrow, by our tests."], "values": {"refractive_index_at_long_wavelengths": 1.82, "electronic_permittivity": 3.32, "refractive_index_at_589_nm": 1.85, "refractive_index_at_589_nm_by_polarisation": {"along a": 1.81, "along b": 1.87, "along c": 1.86}, "birefringence_at_long_wavelengths": 0.057, "birefringence_at_589_nm": 0.061, "abbe_number": 44, "onset_of_direct_absorption_at_1_per_μm_eV": 5.48, "onset_above_band_gap_eV": 0.57, "onset_of_direct_absorption_at_10_per_μm_eV": 6.47, "direct_absorption_at_589_nm_per_μm": 0, "efficiency_of_an_ideal_solar_cell_0.5_μm_thick_by_direct_absorption_percent": 0.0}, "structure": {"cell": {"a": 14.793, "b": 5.899, "c": 5.667}, "sites": [["Sr", "8c", 0.1147, 0.0177, 0], ["Sc", "4a", 0, 0, 0.4964], ["Al", "4b", 0.25, 0.5741, 0.0169], ["O", "4b", 0.25, 0.6981, 0.3066], ["O", "8c", 0.0132, 0.7478, 0.248], ["O", "8c", 0.1475, 0.0692, 0.4848]], "relaxed_in": "r²SCAN", "starting_structure": "a guess, made by putting other elements into another crystal's structure, and relaxing or resizing it with learned potentials"}, "ground_state": {"method": "r²SCAN", "program": "dft", "energy_above_hull_meV_per_atom": 0, "magnetic_order": "none"}, "notes_on_the_results": {"notes": ["Every transition is moved up by 1.03 eV, which makes the least direct gap 4.92 eV, as in HSE06. That is also its band gap, to within 0.02 eV.", "The transition across r²SCAN's least direct gap, at Γ, is weak: its Kane energy 2|p|²/m is 0.11 eV, as a mean over polarisations (0.00 along a, 0.00 along b and 0.32 along c). The first transition at that point whose mean Kane energy is 1 eV or more lies 0.69 eV higher.", "Direct absorption that is under 1 per μm, but can still matter in a thick piece, begins at the least direct gap of 4.92 eV.", "Some polarisation reaches 1 per μm at 5.28 eV, and at 5.70 eV all of them do, a spread of 0.42 eV. By axis, it is first reached at 5.70 eV along a, 5.28 eV along b and 5.56 eV along c.", "Up to 12 eV, the mean ε₂, smoothed, has peaks of 3.6 at 7.2 eV and 4.6 at 9.3 eV.", "The onsets share the error of HSE06's gap. In our tests on crystals other than halides to which it gave 4 to 6 eV, HSE06 missed 14 measured band gaps by 0.4 eV on average, nearly always too narrow, and 28 edges of absorption by as much, either way."]}, "run_times": {"this_property": ["HSE06 single point with band energies (18 atoms, 32 k-points, bands at 1 k-point): 21 s on 16 vCPUs (AMD EPYC).", "r²SCAN single point with independent-particle optics, 2 runs (18 atoms, 64 k-points): 27 s (1 k-point for the optics, 62 empty bands) and 5.7 min (84 empty bands) on 4 vCPUs (AMD EPYC).", "Together these used 30 vCPU-minutes."]}}